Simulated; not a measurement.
{"material": "amorphous SiO₂/largely crystalline HfO₂ with an oxide layer of V", "family": "dipole layers between amorphous silica and largely crystalline hafnia", "design": {"dopant": "V", "codopant": null, "share": 50}, "added_cations_1e14_per_cm2": {"V": 7.26}, "method": "Learned potentials made this structure. NEP89 quenched the two films, and PET-MAD relaxed them, and then, with every mass set to 25 u, melted the middle of the stack at 5000 K, held it at 3200 K for 4.5 ps, cooled it to 1400 K in 9 ps and then to 100 K, and relaxed it. r²SCAN at 500 eV (PAW, Γ point, dipole correction) then relaxed it for up to 12 steps, towards 0.12 eV/Å. Atoms tagged 0 stayed where the potentials put them, and those tagged 2 moved as one body. The undoped stacks' and crystalline oxides' values were calculated beforehand in the DFT code, with the same PAW files. A threshold shift is the vacuum step of a blank, which is the same stack with a layer of HfO₂, less this stack's.", "check_against_measurements": "This method missed its check: for six elements, differences between mean shifts were 0.32 V off, where 0.25 was allowed and predicting no change gives 0.44. That supports a large change's direction, and not its size. The other quantities are unchecked. No measured shift was compared for V.", "limits": "There is no silicon channel, gate metal or fixed charge, and the layer was put at the interface by hand. The potentials have no explicit long-range electrostatics. PET-MAD's energies favour large dipoles more than r²SCAN's do, so it probably exaggerates differences between layers. The slab's free faces can set its gap. The melt's height is fixed by an assumed volume for each oxide, which the added thickness mostly repeats.", "note": "This is one small glass. Its step scatters from glass to glass by 0.6 to 1.2 V, depending on the layer, so only the mean of many is a prediction. A state's shares are as the DFT code divides it among the atoms, and another division would give other shares.", "zero_of_the_shifts": "The blank only adds HfO₂ to HfO₂, which should shift nothing, yet its vacuum step lies 0.26 ± 0.05 V from that of the stack with no layer, for an unknown cause. So the zero of these shifts is unsure by about that much, and those from the blank were mostly more negative than the measured ones.", "threshold_shift_of_all_cells_V": {"mean": -0.254, "standard_error": 0.067, "cells": 125, "mean_from_the_stack_with_no_layer": 0.003}, "r2SCAN": {"vacuum_step_hafnia_less_silica_eV": -1.764, "slab_gap_eV": 1.978, "highest_filled_state_shares": {"O": 0.95, "Si": 0.01, "Hf": 0.03, "V": 0.01}, "lowest_empty_state_shares": {"O": 0.26, "Si": 0.01, "Hf": 0.01, "V": 0.72}, "threshold_shift_V": 0.336, "largest_force_left_eV_per_angstrom": 0.118, "dopants": {"V": {"effective_coordination_number": 3.96, "oxygen_bond_angstrom": 1.731, "share_of_its_oxygens_on_Si": 0.07, "share_of_its_oxygens_on_Hf": 0.69}}, "Si_O_Si_bridges": 44, "oxygens_on_one_Si": 8, "O_O_bonds": 0}, "structure_from_the_learned_potentials": {"cell_angstrom": [10.5, 10.5, 30.0], "elements": "O Si Si Si O O O Si O O O Si Si O Si O Si Si Si O Si O O Si O O O Si Si O O O O O Si O O Si O O Si O O O O Si O O Si O O O O Si O Si O O O Si Si O O Si O O O O O O O O O O O O O O O Hf O O O Hf O O O Hf O O Hf O Hf O O O O Hf O O O Hf O O Hf O O Hf Hf Hf O O O Hf O Hf O O O O O Hf Hf Hf Hf O O O Hf Hf O O Hf O O O Hf Hf Hf O Hf O O O O O V O V V O O O O O O V O O O O O V V O O O O O O V V", "tags": "0011110000011011100100011010011000111010011111001101010011111000110111101221211111121212122121112112222112212112212122121212211112221222112122211111111111111111111111111111", "positions_angstrom": [[3.377, 3.662, 5.912], [4.443, 4.417, 6.896], [7.116, 6.537, 9.074], [2.607, 3.28, 15.385], [6.597, 7.848, 11.963], [1.476, 6.78, 11.879], [4.053, 10.207, 8.361], [3.452, 9.07, 7.358], [10.32, 10.194, 5.726], [0.429, 7.787, 7.009], [9.6, 4.135, 7.224], [5.17, 8.637, 12.055], [4.914, 0.222, 9.621], [0.727, 4.237, 5.269], [4.573, 4.876, 13.986], [3.347, 2.67, 16.757], [0.462, 7.9, 11.288], [1.226, 7.245, 8.358], [0.24, 4.218, 8.342], [3.383, 5.881, 13.566], [5.361, 7.169, 6.841], [0.87, 9.965, 8.181], [9.397, 2.346, 5.235], [8.004, 8.252, 11.271], [0.724, 1.35, 10.0], [4.699, 8.564, 6.454], [8.372, 1.882, 10.536], [9.644, 3.925, 5.637], [10.428, 0.563, 8.856], [0.874, 9.377, 11.752], [9.073, 10.287, 9.218], [4.219, 6.012, 6.774], [7.773, 5.666, 7.868], [6.551, 6.678, 5.849], [1.326, 2.195, 11.276], [5.732, 4.909, 12.818], [9.889, 3.943, 9.682], [0.819, 9.331, 6.681], [3.808, 3.423, 14.268], [2.749, 7.837, 8.196], [1.814, 3.294, 6.115], [8.077, 7.634, 9.772], [1.839, 1.234, 12.458], [1.287, 2.312, 15.324], [7.927, 4.08, 11.604], [2.785, 7.138, 12.785], [6.019, 4.172, 6.504], [0.948, 5.666, 8.454], [7.901, 0.408, 10.119], [6.498, 0.45, 9.316], [9.992, 1.498, 7.603], [9.403, 7.66, 11.951], [1.41, 1.772, 5.705], [3.935, 3.168, 9.866], [2.364, 9.515, 6.23], [7.235, 5.285, 6.359], [3.978, 7.598, 11.775], [4.12, 1.586, 9.79], [0.487, 7.793, 9.697], [9.161, 3.234, 10.953], [6.353, 4.526, 11.38], [4.112, 3.984, 8.421], [5.928, 7.349, 8.369], [10.37, 1.303, 6.021], [6.476, 5.661, 10.249], [10.467, 2.948, 11.886], [1.483, 3.366, 7.713], [7.908, 9.874, 11.371], [4.924, 9.819, 10.971], [5.223, 3.544, 10.78], [2.463, 3.257, 10.643], [8.346, 4.826, 5.242], [8.451, 1.772, 21.009], [3.317, 5.39, 22.947], [10.316, 0.139, 22.944], [6.787, 1.239, 19.036], [6.816, 7.918, 22.757], [5.004, 9.39, 20.725], [10.033, 6.019, 18.38], [3.153, 9.966, 20.428], [1.627, 8.926, 20.992], [0.575, 10.15, 16.55], [1.087, 6.136, 20.571], [10.317, 3.916, 24.333], [2.086, 4.773, 15.61], [8.565, 2.623, 24.704], [1.474, 3.512, 20.092], [1.566, 1.253, 23.227], [6.625, 4.588, 20.022], [5.065, 7.875, 24.712], [3.317, 3.915, 24.33], [9.824, 7.511, 16.174], [5.068, 1.252, 23.227], [3.94, 4.673, 20.5], [1.829, 1.27, 21.162], [10.101, 9.181, 14.109], [3.315, 2.664, 22.744], [0.542, 5.696, 16.414], [4.963, 1.59, 21.204], [1.57, 5.063, 24.764], [3.316, 0.137, 22.941], [8.566, 6.508, 23.244], [1.566, 2.622, 24.698], [1.99, 7.148, 17.005], [10.46, 2.136, 20.538], [8.567, 10.319, 24.761], [10.317, 5.392, 22.951], [6.637, 8.314, 20.724], [10.315, 9.172, 24.34], [1.393, 10.068, 13.528], [10.283, 0.164, 20.136], [5.066, 2.621, 24.699], [10.309, 2.668, 22.746], [8.148, 5.779, 19.205], [5.067, 5.062, 24.762], [10.211, 8.663, 20.681], [10.307, 7.919, 22.758], [8.564, 7.876, 24.719], [7.534, 5.31, 17.37], [6.815, 2.666, 22.744], [3.213, 8.851, 18.656], [8.566, 1.256, 23.23], [6.567, 2.54, 20.48], [5.068, 6.504, 23.24], [6.818, 3.915, 24.332], [8.188, 9.473, 20.338], [7.222, 3.252, 14.594], [4.254, 6.301, 18.37], [10.296, 2.698, 16.641], [3.316, 9.171, 24.336], [6.818, 5.391, 22.949], [1.568, 10.318, 24.758], [8.541, 0.443, 18.962], [5.065, 10.318, 24.759], [1.564, 7.876, 24.711], [8.568, 5.064, 24.765], [7.398, 5.116, 15.466], [3.304, 2.681, 20.508], [6.816, 9.17, 24.338], [0.019, 8.48, 18.702], [1.566, 6.505, 23.241], [6.817, 0.138, 22.944], [3.314, 7.916, 22.756], [5.161, 6.72, 21.126], [9.829, 2.043, 18.558], [3.263, 1.104, 19.099], [3.485, 7.683, 17.51], [8.062, 6.741, 14.413], [0.475, 4.982, 19.547], [4.646, 9.926, 15.139], [9.538, 4.366, 15.826], [5.075, 9.168, 13.605], [5.426, 5.334, 15.279], [8.572, 1.651, 16.241], [8.527, 9.695, 17.396], [4.692, 0.304, 17.02], [10.077, 9.005, 17.143], [6.004, 2.518, 16.827], [3.234, 0.151, 14.762], [8.618, 6.969, 20.962], [9.521, 4.291, 20.19], [2.397, 8.385, 13.74], [4.406, 1.779, 17.74], [9.616, 7.516, 14.33], [4.347, 8.437, 16.154], [0.278, 6.369, 14.251], [4.868, 2.938, 19.095], [6.641, 7.109, 19.15], [0.836, 4.124, 17.752], [6.107, 0.549, 14.966], [6.975, 1.923, 15.616], [5.08, 5.656, 19.804]]}, "structure_after_r2SCAN": {"cell_angstrom": [10.5, 10.5, 30.0], "elements": "O Si Si Si O O O Si O O O Si Si O Si O Si Si Si O Si O O Si O O O Si Si O O O O O Si O O Si O O Si O O O O Si O O Si O O O O Si O Si O O O Si Si O O Si O O O O O O O O O O O O O O O Hf O O O Hf O O O Hf O O Hf O Hf O O O O Hf O O O Hf O O Hf O O Hf Hf Hf O O O Hf O Hf O O O O O Hf Hf Hf Hf O O O Hf Hf O O Hf O O O Hf Hf Hf O Hf O O O O O V O V V O O O O O O V O O O O O V V O O O O O O V V", "tags": "0011110000011011100100011010011000111010011111001101010011111000110111101221211111121212122121112112222112212112212122121212211112221222112122211111111111111111111111111111", "positions_angstrom": [[3.377, 3.662, 5.912], [4.443, 4.417, 6.896], [7.132, 6.556, 9.062], [2.649, 3.58, 15.339], [6.634, 7.909, 11.951], [1.542, 6.909, 11.893], [4.053, 10.207, 8.361], [3.452, 9.07, 7.358], [10.32, 10.194, 5.726], [0.429, 7.787, 7.009], [9.6, 4.135, 7.224], [5.246, 8.768, 12.059], [4.926, 0.274, 9.589], [0.727, 4.237, 5.269], [4.656, 5.076, 13.966], [3.381, 3.015, 16.729], [0.518, 8.003, 11.276], [1.226, 7.245, 8.358], [0.24, 4.218, 8.342], [3.472, 6.079, 13.559], [5.361, 7.169, 6.841], [0.87, 9.965, 8.181], [9.397, 2.346, 5.235], [8.031, 8.314, 11.246], [0.718, 1.376, 9.99], [4.699, 8.564, 6.454], [8.364, 1.913, 10.508], [9.644, 3.925, 5.637], [10.428, 0.563, 8.856], [0.958, 9.481, 11.715], [9.073, 10.293, 9.213], [4.219, 6.012, 6.774], [7.773, 5.666, 7.868], [6.551, 6.678, 5.849], [1.323, 2.267, 11.231], [5.784, 5.043, 12.786], [9.884, 3.962, 9.676], [0.819, 9.331, 6.681], [3.87, 3.646, 14.249], [2.749, 7.837, 8.196], [1.814, 3.294, 6.115], [8.103, 7.648, 9.769], [1.913, 1.366, 12.418], [1.336, 2.616, 15.284], [7.92, 4.097, 11.592], [2.847, 7.315, 12.782], [6.019, 4.172, 6.504], [0.948, 5.666, 8.454], [7.891, 0.452, 10.074], [6.504, 0.508, 9.25], [9.992, 1.498, 7.603], [9.454, 7.808, 11.954], [1.41, 1.772, 5.705], [3.932, 3.21, 9.867], [2.364, 9.515, 6.23], [7.235, 5.285, 6.359], [4.024, 7.773, 11.764], [4.122, 1.631, 9.772], [0.493, 7.81, 9.698], [9.152, 3.259, 10.94], [6.358, 4.567, 11.365], [4.112, 3.984, 8.421], [5.928, 7.349, 8.369], [10.37, 1.303, 6.021], [6.494, 5.683, 10.23], [10.456, 2.972, 11.872], [1.483, 3.366, 7.713], [7.893, 9.933, 11.336], [5.0, 9.948, 10.98], [5.195, 3.596, 10.811], [2.442, 3.325, 10.59], [8.346, 4.826, 5.242], [8.477, 2.221, 20.93], [3.333, 5.873, 22.862], [10.332, 0.622, 22.859], [6.822, 1.657, 18.946], [6.832, 8.4, 22.672], [5.08, 9.832, 20.655], [10.096, 6.426, 18.313], [3.216, 10.386, 20.393], [1.646, 9.401, 20.937], [0.665, 10.493, 16.469], [1.116, 6.577, 20.525], [10.333, 4.399, 24.247], [2.121, 5.076, 15.533], [8.581, 3.105, 24.619], [1.511, 3.957, 20.024], [1.582, 1.735, 23.141], [6.674, 5.011, 19.962], [5.082, 8.357, 24.627], [3.333, 4.397, 24.244], [9.897, 7.864, 16.115], [5.084, 1.734, 23.141], [4.029, 5.074, 20.439], [1.859, 1.724, 21.076], [10.131, 9.478, 14.041], [3.331, 3.146, 22.658], [0.627, 6.062, 16.35], [4.984, 2.025, 21.12], [1.586, 5.545, 24.678], [3.332, 0.619, 22.856], [8.582, 6.991, 23.159], [1.582, 3.105, 24.612], [2.065, 7.524, 16.927], [10.484, 2.573, 20.461], [8.583, 10.802, 24.675], [10.333, 5.875, 22.866], [6.701, 8.74, 20.622], [10.332, 9.654, 24.254], [1.471, 10.233, 13.477], [10.304, 0.613, 20.034], [5.082, 3.104, 24.613], [10.325, 3.15, 22.66], [8.193, 6.196, 19.134], [5.083, 5.544, 24.677], [10.246, 9.136, 20.6], [10.324, 8.401, 22.672], [8.58, 8.358, 24.634], [7.612, 5.622, 17.332], [6.831, 3.148, 22.659], [3.279, 9.221, 18.638], [8.582, 1.738, 23.144], [6.593, 2.956, 20.385], [5.085, 6.986, 23.155], [6.834, 4.397, 24.247], [8.217, 9.921, 20.195], [7.364, 3.54, 14.527], [4.313, 6.67, 18.289], [10.358, 3.078, 16.588], [3.333, 9.653, 24.25], [6.834, 5.873, 22.864], [1.584, 10.8, 24.672], [8.584, 0.884, 18.81], [5.081, 10.8, 24.673], [1.58, 8.358, 24.626], [8.584, 5.546, 24.679], [7.482, 5.412, 15.432], [3.338, 3.114, 20.418], [6.833, 9.652, 24.253], [0.129, 8.858, 18.652], [1.583, 6.987, 23.155], [6.833, 0.62, 22.859], [3.33, 8.398, 22.67], [5.186, 7.176, 21.036], [9.874, 2.494, 18.504], [3.318, 1.492, 19.036], [3.55, 8.065, 17.476], [8.083, 7.07, 14.406], [0.516, 5.419, 19.497], [4.776, 10.215, 15.079], [9.61, 4.72, 15.76], [5.209, 9.352, 13.592], [5.51, 5.563, 15.243], [8.62, 1.976, 16.298], [8.619, 10.023, 17.34], [4.765, 0.666, 16.944], [10.174, 9.352, 17.086], [6.048, 2.868, 16.706], [3.351, 0.381, 14.662], [8.618, 7.422, 20.894], [9.552, 4.74, 20.142], [2.465, 8.559, 13.742], [4.46, 2.126, 17.684], [9.639, 7.82, 14.266], [4.467, 8.769, 16.153], [0.305, 6.676, 14.203], [4.916, 3.343, 18.998], [6.678, 7.508, 19.053], [0.894, 4.516, 17.694], [6.217, 0.834, 14.899], [7.062, 2.233, 15.558], [5.147, 6.088, 19.738]]}, "run_times": ["melt and quench of 2 cells with the learned potential PET-MAD, 64 runs (172 atoms): 2,081 to 5,936 s each on 4 vCPUs (AMD EPYC, Intel Xeon).", "r²SCAN relaxation, 128 runs (172 atoms): 104 to 733 s each on 16 vCPUs (AMD EPYC, Intel Xeon).", "HSE06 single point, 4 runs (172 atoms): 557 to 805 s each on 16 vCPUs (AMD EPYC)."]}